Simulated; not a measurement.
{"formula": "V3O2Te4", "space_group": "C2/m", "property": "Bader charges", "method": {"name": "r²SCAN+rVV10, with Bader's analysis of the density", "program": "our DFT code", "known_error": "In our tests on over 100 crystals, our DFT code's and VASP's mean charges of an element differed by 0.01 e in the median, and by about 0.3 e at most, in perchlorates, where our DFT code's match a calculation with all the electrons."}, "notes": ["Sites are numbered by element in the order of the structure's list, and are given only where an element's atoms differ by 0.05 e or more.", "A Bader charge is not an oxidation state: in a salt it's usually smaller, and in an alloy it also counts how the atoms share the space.", "Our own script averages the atoms' charges, and gives any maximum of the density on a bond between two like atoms of a non-metal or metalloid to those atoms.", "Electrons between the atoms, as in an electride, count as an atom's unless the density has a maximum there.", "The values leave out spin–orbit coupling.", "The remaining notes are on the crystal's structure and ground state.", "r²SCAN+rVV10 can give a metal moments that are too large, or that the real one lacks, and can choose the wrong order.", "r²SCAN's large moments on V made several metals' volumes over 5% too large in our tests."], "caution": "The crystal's structure or ground state is in some doubt; see the notes after the results.", "values": {"mean_charges_e": {"V": 1.49, "O": -1.15, "Te": -0.54}, "charges_of_unlike_sites_e": {"V1": 1.12, "V2": 1.67}, "mean_basin_volumes_Å3": {"V": 10.5, "O": 15.2, "Te": 37.3}}, "structure": {"cell": {"a": 14.081, "b": 3.189, "c": 10.703, "beta": 117.67}, "sites": [["V", "2a", 0, 0, 0], ["V", "4i", 0.3022, 0, 0.6319], ["O", "4i", 0.2731, 0, 0.4232], ["Te", "4i", 0.0087, 0, 0.2711], ["Te", "4i", 0.3206, 0, 0.8987]], "relaxed_in": "r²SCAN+rVV10", "starting_structure": "a calculated one, made by putting other elements into a structure from the Materials Project or the Crystallography Open Database and relaxing it with the learned potential PET-OMat"}, "ground_state": {"method": "r²SCAN+rVV10", "program": "our DFT code", "energy_above_hull_meV_per_atom": 201, "magnetic_order": "ferromagnetic", "kind_of_order_is_decided_in_this_method": false}, "notes_on_the_results": {"notes": ["The remaining notes are on the crystal's structure and ground state.", "The crystal's relaxation moved far from the starting structure.", "The magnetic order is undecided, since the lowest states are too close to rank with confidence."]}, "run_times": {"this_property": ["Our DFT code, r²SCAN+rVV10 single point with Bader charges (9 atoms, 768 k-points, spin-polarised): 99 s on 16 vCPUs (AMD EPYC)."]}}